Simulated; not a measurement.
{"formula": "VS2", "space_group": "P-6m2", "property": "one free layer's structure and bands, and the energy to peel it off the crystal", "method": {"name": "r²SCAN+rVV10, with HSE06 for the gap that is marked so", "program": "dft", "known_error": "Layers with moments or a Hubbard U are all but untested against measurement, and in our tests of r²SCAN+rVV10 on others its exfoliation energies lay within the wide scatter of measurements for three crystals and 35% under the one measurement for a fourth, the gaps of 11 monolayers were on average a fifth narrower than tunnelling spectra give on a substrate (which itself narrows them), and the ionisation energies of three dichalcogenides were within 0.15 eV of the usual values on a substrate, so that with the narrow gaps their affinities came out 0.4 to 0.6 eV too large, while wide-gap BN's ionisation energy was 1.5 eV too small. Those tests were all without HSE06."}, "notes": ["The layer's values leave out spin–orbit coupling.", "The free layer keeps the order of spins that it has within the crystal, though the crystal as a whole is antiferromagnetic, and no other was tried.", "The shortest contact between the crystal's layers is S–S.", "The layer was relaxed with about 14 Å of vacuum between its images, keeping its symmetry, and wasn't tested for distortions or unstable vibrations. Its cell is converged to about 0.3% by its stress, with any steps made between relaxations in fixed cells.", "The space group and the ground state are the bulk crystal's, as are the sizes of the errors in the later notes, though their warnings about the method hold for the layer too.", "The remaining notes are on the crystal's structure and ground state.", "Without a U, the gap in r²SCAN+rVV10 of a compound with moments on an open d shell can be several times too narrow.", "r²SCAN+rVV10 can choose the wrong magnetic order, or give one to a crystal that really has none."], "caution": "Some of these results are doubtful; see the notes after them.", "values": {"exfoliation_energy_meV_per_Å2": 14.3, "exfoliation_energy_meV_per_atom": 41, "exfoliation_energy_from_a_better_stacking_meV_per_Å2": 21.7, "layer_band_gap_eV": 0.48, "layer_gap_is_direct": false, "layer_least_direct_gap_within_one_spin_eV": 0.8, "layer_valence_top_at": "Γ", "layer_conduction_bottom_at": "a point 0.8 of the way from Γ to M", "layer_band_gap_hse06_eV": 0.93, "layer_ionisation_energy_eV": 6.3, "layer_electron_affinity_eV": 5.82, "layer_magnetic_order": "ferromagnetic", "layer_net_moment_μB_per_formula_unit": 1.0, "layer_thickness_between_outermost_nuclei_Å": 2.96, "layer_strain_when_freed_percent": 0.0, "layer_spacing_in_the_crystal_Å": 6.6, "shortest_contact_between_layers_Å": 3.64}, "structure": {"free_layer": {"layer_group_in_its_standard_setting": "p-6m2", "cell": {"a": 3.171, "b": 3.171, "gamma": 120.0}, "columns": ["element", "x", "y", "height_Å", "moment_within_its_sphere_μB"], "atoms": [["V", 0.6667, 0.3333, 0.0, 0.92], ["S", 0.0, 0.0, -1.482, -0.07], ["S", 0.0, 0.0, 1.482, -0.07]], "relaxed_in": "r²SCAN+rVV10"}, "bulk_crystal": {"cell": {"a": 3.171, "c": 6.604}, "sites": [["V", "1a", 0, 0, 0], ["S", "2h", "1/3", "2/3", 0.2244]], "relaxed_in": "r²SCAN+rVV10", "starting_structure": "a calculated one from the Alexandria database"}}, "ground_state": {"method": "r²SCAN+rVV10", "program": "dft", "energy_above_hull_meV_per_atom": 35, "magnetic_order": "antiferromagnetic"}, "notes_on_the_results": {"notes": ["By an estimate from runs of rigid layers, the crystal would gain 7.5 meV/Å² by sliding its layers to another stacking.", "The edges of the layer's gap belong to opposite spins.", "Where the edges lie is less sure than the gap, since other valleys may come close.", "In HSE06, by the DFT code, at the same positions and without spin–orbit coupling, the layer's gap is 0.93 eV. The crystal's gap in HSE06 is 0.93 eV.", "The remaining notes are on the crystal's structure and ground state.", "Another structure of this formula, one from the Materials Project in space group P6_3/mmc, lies 21 meV per atom below the crystal."]}, "run_times": {"this_property": ["r²SCAN+rVV10 single point, 10 runs (spin-polarised): from 8 s (3 atoms, 100 k-points, cell with vacuum) to 48 s (6 atoms, 300 k-points) on 4 vCPUs (AMD EPYC), summing to 4.5 min.", "r²SCAN+rVV10 single point, 10 runs (6 atoms, 300 k-points, spin-polarised): 11 to 19 s each on 16 vCPUs (AMD EPYC), summing to 2.3 min.", "r²SCAN+rVV10 relaxation in a fixed cell, 2 runs (3 atoms, 100 k-points, spin-polarised, cell with vacuum): 13 s (2 steps) and 14 s (3 steps) on 4 vCPUs (AMD EPYC).", "r²SCAN+rVV10 single point with band energies, 2 runs (3 atoms, 100 k-points, spin-polarised, cell with vacuum): 19 s (bands at 31 k-points) and 28 s (bands at 117 k-points) on 4 vCPUs (AMD EPYC).", "HSE06 single point with band energies, 2 runs (98 k-points, spin-polarised): 23 s (3 atoms, bands at 4 k-points, cell with vacuum) and 24 s (6 atoms, bands at 3 k-points) on 16 vCPUs (AMD EPYC).", "PBEsol+U single point, 2 runs (spin-polarised): 6 s (6 atoms, 50 k-points) and 8 s (3 atoms, 25 k-points, cell with vacuum) on 4 vCPUs (AMD EPYC).", "HSE06 single point, 2 runs (98 k-points, spin-polarised): 41 s (6 atoms) and 48 s (3 atoms, cell with vacuum) on 16 vCPUs (AMD EPYC).", "Together these used 97 vCPU-minutes."]}}